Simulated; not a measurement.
{"formula": "InAs", "space_group": "P4_2/mnm", "property": "Bader charges", "method": {"name": "r²SCAN+rVV10, with Bader's analysis of the density", "program": "our DFT code", "known_error": "In our tests on over 100 crystals, our DFT code's and VASP's mean charges of an element differed by 0.01 e in the median, and by about 0.3 e at most, in perchlorates, where our DFT code's match a calculation with all the electrons."}, "notes": ["A Bader charge is not an oxidation state: in a salt it's usually smaller, and in an alloy it also counts how the atoms share the space.", "Our own script averages the atoms' charges, and gives any maximum of the density on a bond between two like atoms of a non-metal or metalloid to those atoms."], "caution": "The crystal's structure or ground state is in some doubt; see the notes after the results.", "structure": {"cell": {"a": 7.416, "c": 4.312}, "sites": [["In", "4f", 0.1775, 0.1775, 0], ["As", "4g", 0.1816, 0.8184, 0]], "relaxed_in": "r²SCAN+rVV10", "starting_structure": "a calculated one from the Alexandria database"}, "values": {"mean_charges_e": {"In": 0.85, "As": -0.85}, "mean_basin_volumes_Å3": {"In": 24.4, "As": 34.9}}, "ground_state": {"method": "r²SCAN+rVV10", "program": "our DFT code", "energy_above_hull_meV_per_atom": 78, "magnetic_order": "none"}, "notes_on_the_results": {"notes": ["The remaining notes are on the crystal's structure and ground state.", "The crystal lies 78 meV per atom above another structure of this formula, a measured one (COD 1537448) in space group F-43m.", "In r²SCAN+rVV10, a gap as narrow as this crystal's is often half the real one, or less."]}, "run_times": {"this_property": ["Our DFT code, r²SCAN+rVV10 single point with Bader charges (8 atoms, 160 k-points): 11 s on 4 vCPUs (AMD EPYC)."]}}